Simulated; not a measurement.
{"formula": "Nb12RuSn3", "space_group": "Pmmm", "property": "relaxed structure and formation energy", "method": {"name": "r²SCAN", "program": "dft", "known_error": "On alloys and other crystals with few anions or none in our tests, it missed measured formation enthalpies by 0.05 eV per atom and volumes by 1.5% on average. Its competing phases and elements may have used any of our builds. Put on one zero, their energies agreed within 0.13 meV per atom in nine of ten, but about one magnetic run in fifty ended in another state."}, "notes": ["A learned potential took the relaxation's first steps, and DFT finished it. No distortion of lower symmetry was looked for, except any that an order of spins or orbitals brings, so the crystal may be unstable against one.", "The values with spin–orbit coupling rest on a further run, with no atom moved. All the others leave it out.", "The hull is built from a list of measured and predicted phases of these elements, in the same method. Most of those were relaxed by a learned potential and then loosely by DFT, which in a few left the potential's cell as it was.", "In our tests the cohesive energies of 22 transition metals missed by 0.4 eV per atom on average, and a compound carries its elements' errors in proportion.", "The states at the Fermi level are averaged over about 0.1 eV.", "A label such as Nb1 counts that element's sites, in the structure's order.", "The formation energy is relative to bcc Nb, hcp Ru and grey Sn.", "Our list of phases has no other structure of this formula, so none was compared.", "r²SCAN puts grey tin, the reference for Sn, about 0.1 eV per atom too far below white tin, the metal (against the real difference in Mehl et al., arXiv:2010.07168). So a metal's formation energy can be about 0.1 eV too high for each Sn atom, as our fit to measured intermetallics also finds, with a wide scatter. That changes its energy above the hull only where elemental Sn is a competing phase."], "values": {"formation_energy_eV_per_atom": -0.227, "energy_above_hull_meV_per_atom": 4, "cohesive_energy_eV_per_atom": 6.06, "band_gap_eV": 0.0, "states_at_fermi_level_per_eV_per_atom": 0.78, "unenhanced_sommerfeld_coefficient_mJ_per_K2_per_mol_of_atoms": 1.85, "density_g_per_cm3": 8.96, "volume_Å3_per_atom": 18.21, "magnetic_order": "none", "formation_energy_with_spin_orbit_eV_per_atom": -0.229, "band_gap_with_spin_orbit_eV": 0.0, "states_at_fermi_level_with_spin_orbit_per_eV_per_atom": 0.79, "dimensions_of_bonding": 3, "is_polar": false, "nearest_neighbours_Å": {"Nb–Nb": 2.45, "Nb–Ru": 2.85, "Nb–Sn": 2.91}, "neighbours": {"Nb1 and Nb3": "10 Nb (2 at 2.45 to 2.70 and 8 at 3.15 to 3.21 Å), 2 Ru at 2.90 to 2.92 Å and 2 Sn at 2.97 to 2.99 Å", "Nb2 and Nb4": "10 Nb (2 at 2.56 to 2.74 and 8 at 3.22 to 3.33 Å) and 4 Sn at 2.91 to 2.96 Å", "Nb5": "10 Nb (2 at 2.56 to 2.69 and 8 at 3.15 to 3.33 Å), 1 Ru at 2.85 Å and 3 Sn (2 at 2.95 and 1 at 3.02 Å)", "Ru": "12 Nb (4 at 2.85, 4 at 2.90 and 4 at 2.92 Å) [distorted icosahedron]", "Sn1": "12 Nb (4 at 2.95, 4 at 2.96 and 4 at 3.02 Å) [icosahedron]", "Sn2": "12 Nb at 2.91 to 2.99 Å [icosahedron]"}, "lowest_mixture_of_other_formulas": [{"formula": "Nb3Sn", "space_group": "Pm-3n", "share_of_atoms": 0.75, "formation_energy_eV_per_atom": -0.226, "structure_is_from": "the Materials Project"}, {"formula": "Nb3Ru", "space_group": "P4/mmm", "share_of_atoms": 0.25, "formation_energy_eV_per_atom": -0.247, "structure_is_from": "OQMD"}], "energy_above_that_mixture_meV_per_atom": 4}, "structure": {"cell": {"a": 5.252, "b": 5.255, "c": 10.556}, "sites": [["Nb", "2m", 0, 0.2572, 0], ["Nb", "2n", 0, 0.2435, 0.5], ["Nb", "2s", 0.5, 0, 0.1159], ["Nb", "2s", 0.5, 0, 0.37], ["Nb", "4x", 0.2559, 0.5, 0.2413], ["Ru", "1f", 0.5, 0.5, 0], ["Sn", "1h", 0.5, 0.5, 0.5], ["Sn", "2q", 0, 0, 0.2505]], "relaxed_in": "r²SCAN", "before_relaxation": {"source": "a calculated one from the Alexandria database", "space_group": "Pmmm", "cell": {"a": 5.282, "b": 5.287, "c": 10.588}, "sites": [["Nb", "2m", 0, 0.2568, 0], ["Nb", "2n", 0, 0.2457, 0.5], ["Nb", "2s", 0.5, 0, 0.1177], ["Nb", "2s", 0.5, 0, 0.3708], ["Nb", "4x", 0.2546, 0.5, 0.2411], ["Ru", "1f", 0.5, 0.5, 0], ["Sn", "1h", 0.5, 0.5, 0.5], ["Sn", "2q", 0, 0, 0.2514]]}}, "notes_on_the_results": {"notes": ["The relaxed crystal is itself among the listed phases, one from Alexandria.", "No lower state came from starting with parallel or opposed spins."]}, "run_times": {"relaxation_and_ground_state": ["The learned potential PET-MAD, first guess at the structure, which DFT may not use (16 atoms): 15 s on 4 vCPUs (AMD EPYC).", "r²SCAN single point, 2 runs (16 atoms): 14 s (144 k-points, light settings) and 26 s (36 k-points, spin-polarised) on 4 vCPUs (AMD EPYC).", "r²SCAN single point, 13 runs (16 atoms): from 9 s to 42 s (both of those: 144 k-points, spin-polarised, light settings) on 16 vCPUs (AMD EPYC), summing to 3.3 min.", "r²SCAN relaxation (16 atoms, 144 k-points, 6 steps): 17 s on 16 vCPUs (AMD EPYC).", "r²SCAN single point with band energies (16 atoms, 168 k-points, bands at 162 k-points): 17 s on 16 vCPUs (AMD EPYC).", "r²SCAN single point with density of states (16 atoms, 64 k-points, 512-point k-mesh for the density of states): 13 s on 16 vCPUs (AMD EPYC).", "r²SCAN+SOC single point with density of states (16 atoms, 64 k-points, 512-point k-mesh for the density of states): 47 s on 16 vCPUs (AMD EPYC).", "Together these used 81 vCPU-minutes."]}}